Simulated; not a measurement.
{"formula": "Mg3RuAg2In3", "space_group": "P-62m", "property": "relaxed structure and formation energy", "method": {"name": "r²SCAN", "program": "dft", "known_error": "On alloys and other crystals with few anions or none in our tests, it missed measured formation enthalpies by 0.05 eV per atom and volumes by 1.5% on average. Its competing phases and elements may have used any of our builds. Put on one zero, their energies agreed within 0.13 meV per atom in nine of ten, but about one magnetic run in fifty ended in another state."}, "notes": ["A learned potential took the relaxation's first steps, and DFT finished it. No distortion of lower symmetry was looked for, except any that an order of spins or orbitals brings, so the crystal may be unstable against one.", "The hull is built from a list of measured and predicted phases of these elements, in the same method. Most of those were relaxed by a learned potential and then loosely by DFT, which in a few left the potential's cell as it was.", "In our tests the cohesive energies of 22 transition metals missed by 0.4 eV per atom on average, and a compound carries its elements' errors in proportion.", "The states at the Fermi level are averaged over about 0.1 eV.", "Our list of phases has no other structure of this formula, so none was compared."], "values": {"formation_energy_eV_per_atom": -0.157, "energy_above_hull_meV_per_atom": 53, "cohesive_energy_eV_per_atom": 2.86, "band_gap_eV": 0.0, "states_at_fermi_level_per_eV_per_atom": 0.42, "unenhanced_sommerfeld_coefficient_mJ_per_K2_per_mol_of_atoms": 0.98, "density_g_per_cm3": 6.96, "volume_Å3_per_atom": 19.47, "magnetic_order": "none", "dimensions_of_bonding": 3, "is_polar": false, "nearest_neighbours_Å": {"Ru–In": 2.73, "Ag–In": 2.85, "Mg–Ru": 2.94}, "neighbours": {"Mg": "1 Ru at 2.94 Å, 4 Ag at 2.96 Å, 6 In (4 at 3.11 and 2 at 3.18 Å) and 2 Mg at 3.31 Å", "Ru": "6 In at 2.73 Å and 3 Mg at 2.94 Å", "Ag": "3 In at 2.85 Å, 6 Mg at 2.96 Å and 2 Ag at 3.31 Å", "In": "2 Ru at 2.73 Å, 2 Ag at 2.85 Å, 6 Mg (4 at 3.11 and 2 at 3.18 Å) and 2 In at 3.31 Å"}, "shortest_distances_of_other_pairs_Å": {"Ru–Ru": 3.31}, "lowest_mixture_of_other_formulas": [{"formula": "MgAg", "space_group": "Pm-3m", "share_of_atoms": 0.407, "formation_energy_eV_per_atom": -0.211, "structure_is_from": "the Materials Project"}, {"formula": "RuIn3", "space_group": "P4_2/mnm", "share_of_atoms": 0.395, "formation_energy_eV_per_atom": -0.243, "structure_is_from": "the Materials Project"}, {"formula": "Mg6AgIn2", "space_group": "P-62m", "share_of_atoms": 0.167, "formation_energy_eV_per_atom": -0.145, "structure_is_from": "Alexandria"}, {"formula": "Mg3Ru2", "space_group": "P4_132", "share_of_atoms": 0.031, "formation_energy_eV_per_atom": -0.138, "structure_is_from": "the Materials Project"}], "energy_above_that_mixture_meV_per_atom": 53}, "structure": {"cell": {"a": 7.825, "c": 3.305}, "sites": [["Mg", "3f", 0.3753, 0, 0], ["Ru", "1a", 0, 0, 0], ["Ag", "2d", "1/3", "2/3", 0.5], ["In", "3g", 0.7223, 0, 0.5]], "relaxed_in": "r²SCAN", "before_relaxation": {"source": "a calculated one from the Alexandria database", "space_group": "P-62m", "cell": {"a": 7.878, "c": 3.352}, "sites": [["Mg", "3f", 0.3754, 0, 0], ["Ru", "1a", 0, 0, 0], ["Ag", "2d", "1/3", "2/3", 0.5], ["In", "3g", 0.7229, 0, 0.5]]}}, "notes_on_the_results": {"notes": ["The formation energy is relative to hcp Mg, hcp Ru, fcc Ag and tetragonal In.", "No lower state came from starting with parallel or opposed spins."]}, "run_times": {"relaxation_and_ground_state": ["The learned potential PET-MAD, first guess at the structure, which DFT may not use (9 atoms): 16 s on 4 vCPUs (AMD EPYC).", "r²SCAN single point, 9 runs (9 atoms): from 9 s (275 k-points, light settings) to 21 s (735 k-points) on 4 vCPUs (AMD EPYC), summing to 2.1 min.", "r²SCAN single point, 3 runs (18 atoms, spin-polarised, light settings): from 19 s (150 k-points) to 32 s (216 k-points) on 16 vCPUs (AMD EPYC), summing to 76 s.", "r²SCAN relaxation (9 atoms, 275 k-points, 5 steps): 21 s on 4 vCPUs (AMD EPYC).", "r²SCAN relaxation (9 atoms, 735 k-points, 4 steps): 12 s on 16 vCPUs (AMD EPYC).", "r²SCAN single point with band energies (9 atoms, 300 k-points, bands at 144 k-points): 12 s on 16 vCPUs (AMD EPYC).", "Together these used 38 vCPU-minutes."]}}